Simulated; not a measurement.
{"material": "amorphous SiO₂/largely crystalline HfO₂ with an oxide layer of 50% Al and 50% In", "family": "dipole layers between amorphous silica and largely crystalline hafnia", "design": {"dopant": "Al", "codopant": "In", "share": 50}, "added_cations_1e14_per_cm2": {"Al": 3.63, "In": 3.63}, "method": "Learned potentials made this structure. NEP89 quenched the two films, and PET-MAD relaxed them, and then, with every mass set to 25 u, melted the middle of the stack at 5000 K, held it at 3200 K for 4.5 ps, cooled it to 1400 K in 9 ps and then to 100 K, and relaxed it. r²SCAN at 500 eV (PAW, Γ point, dipole correction) then relaxed it for up to 12 steps, towards 0.12 eV/Å. Atoms tagged 0 stayed where the potentials put them, and those tagged 2 moved as one body. The undoped stacks' and crystalline oxides' values were calculated beforehand in the DFT code, with the same PAW files. A threshold shift is the vacuum step of a blank, which is the same stack with a layer of HfO₂, less this stack's.", "check_against_measurements": "This method missed its check: for six elements, differences between mean shifts were 0.32 V off, where 0.25 was allowed and predicting no change gives 0.44. That supports a large change's direction, and not its size. The other quantities are unchecked. Measured with Al alone, in other stacks: +40 mV for each 10¹⁴/cm² (Suarez-Segovia et al., IEEE Electron Device Letters), and +0.12 V for 0.56 nm of its oxide (Zheng et al., IEEE Transactions on Electron Devices, 2022). No measured shift was compared for In.", "limits": "There is no silicon channel, gate metal or fixed charge, and the layer was put at the interface by hand. The potentials have no explicit long-range electrostatics. PET-MAD's energies favour large dipoles more than r²SCAN's do, so it probably exaggerates differences between layers. The slab's free faces can set its gap. The melt's height is fixed by an assumed volume for each oxide, which the added thickness mostly repeats.", "note": "This is one small glass. Its step scatters from glass to glass by 0.6 to 1.2 V, depending on the layer, so only the mean of many is a prediction. A state's shares are as the DFT code divides it among the atoms, and another division would give other shares.", "zero_of_the_shifts": "The blank only adds HfO₂ to HfO₂, which should shift nothing, yet its vacuum step lies 0.26 ± 0.05 V from that of the stack with no layer, for an unknown cause. So the zero of these shifts is unsure by about that much, and those from the blank were mostly more negative than the measured ones.", "threshold_shift_of_all_cells_V": {"mean": 0.037, "standard_error": 0.075, "cells": 128, "mean_from_the_stack_with_no_layer": 0.302}, "r2SCAN": {"vacuum_step_hafnia_less_silica_eV": -1.588, "slab_gap_eV": 3.477, "highest_filled_state_shares": {"O": 0.96, "Si": 0.01, "Hf": 0.01, "Al": 0.0, "In": 0.01}, "lowest_empty_state_shares": {"O": 0.55, "Si": 0.02, "Hf": 0.06, "Al": 0.03, "In": 0.35}, "threshold_shift_V": 0.237, "largest_force_left_eV_per_angstrom": 0.065, "dopants": {"Al": {"effective_coordination_number": 4.2, "oxygen_bond_angstrom": 1.789, "share_of_its_oxygens_on_Si": 0.31, "share_of_its_oxygens_on_Hf": 0.69}, "In": {"effective_coordination_number": 4.22, "oxygen_bond_angstrom": 2.112, "share_of_its_oxygens_on_Si": 0.41, "share_of_its_oxygens_on_Hf": 0.59}}, "Si_O_Si_bridges": 43, "oxygens_on_one_Si": 10, "O_O_bonds": 0}, "structure_from_the_learned_potentials": {"cell_angstrom": [10.5, 10.5, 28.0], "elements": "O O O O Si O O Si O Si O Si O O O O O Si Si O O Si Si Si O Si O O O Si O O O Si Si O O O Si O Si O O Si O Si O O Si O O O O O Si O O O O O O Si O Si Si O O O Si O O Si O O Hf O O O O O Hf O Hf Hf O O O Hf Hf O Hf Hf O O Hf Hf O O O O O O O O O Hf O O Hf Hf O O O O O O O Hf O O O Hf Hf Hf O Hf Hf O O O Hf O O O Hf O O O Hf O Hf O Hf O Al In O O Al O O Al O In O In Al O O O O In O O", "tags": "11101010110011101010101001111111010100000111000000000001100111001111000111221212221211212222211111112212122121221211212111211122221221122111212211111111111111111111", "positions_angstrom": [[2.492, 4.063, 11.389], [7.529, 8.187, 9.525], [8.853, 2.794, 13.806], [5.884, 2.443, 5.358], [10.06, 0.61, 9.883], [0.564, 1.267, 5.273], [3.258, 9.845, 13.69], [8.22, 1.629, 8.158], [8.785, 6.002, 9.327], [3.514, 3.558, 10.266], [4.979, 0.571, 7.124], [3.121, 4.092, 7.541], [6.341, 8.839, 11.834], [0.228, 9.81, 9.112], [0.894, 7.512, 9.93], [8.508, 2.124, 5.119], [0.697, 8.805, 12.376], [9.2, 8.319, 5.736], [1.352, 8.648, 8.837], [8.0, 7.351, 5.13], [5.647, 0.775, 9.838], [5.835, 0.018, 8.377], [6.487, 7.708, 10.727], [1.862, 1.843, 8.636], [3.276, 1.653, 5.49], [4.3, 7.996, 8.839], [8.735, 1.568, 9.654], [3.396, 4.686, 9.044], [2.0, 6.773, 12.345], [0.72, 7.384, 11.532], [8.541, 4.229, 11.583], [9.876, 6.484, 11.731], [7.012, 6.582, 7.407], [8.619, 5.736, 10.954], [3.934, 6.487, 6.028], [2.94, 8.805, 9.238], [9.583, 1.3, 7.355], [5.411, 6.386, 5.334], [4.66, 1.943, 6.308], [0.157, 7.94, 5.086], [6.974, 6.236, 5.805], [9.632, 0.05, 11.316], [3.122, 2.1, 9.601], [7.699, 3.217, 12.611], [1.915, 0.639, 7.544], [9.534, 1.0, 5.752], [1.792, 3.168, 7.673], [2.84, 7.321, 5.169], [8.152, 7.243, 8.367], [7.395, 0.229, 7.97], [2.162, 9.77, 5.283], [4.149, 7.168, 7.47], [7.429, 4.682, 5.487], [3.195, 5.057, 6.253], [1.643, 8.293, 5.666], [4.685, 1.125, 12.428], [5.026, 7.26, 10.102], [9.048, 9.944, 5.484], [7.467, 2.858, 7.4], [7.21, 6.412, 11.4], [5.009, 3.195, 10.797], [5.586, 1.708, 11.21], [4.41, 3.12, 7.397], [1.981, 0.748, 5.898], [4.401, 0.446, 13.918], [0.701, 1.72, 9.728], [5.441, 9.014, 8.399], [0.566, 0.859, 13.395], [7.337, 3.072, 5.792], [9.196, 7.953, 7.338], [1.437, 8.235, 7.263], [10.311, 10.143, 12.693], [6.033, 2.837, 17.352], [0.578, 8.527, 19.19], [2.287, 0.477, 22.486], [0.534, 6.875, 22.91], [9.128, 9.739, 13.74], [2.29, 9.723, 20.902], [7.572, 5.707, 18.555], [5.788, 9.731, 20.898], [9.286, 0.478, 22.484], [5.787, 7.204, 21.099], [9.213, 9.732, 18.831], [5.787, 0.48, 22.482], [1.993, 5.761, 16.852], [7.592, 8.577, 19.345], [5.787, 1.954, 21.092], [2.21, 4.296, 15.508], [7.538, 8.317, 21.382], [7.538, 4.435, 22.855], [5.787, 5.73, 22.487], [0.539, 3.063, 21.384], [4.038, 4.434, 22.858], [0.507, 3.259, 19.197], [7.554, 6.798, 16.73], [0.503, 1.937, 17.48], [4.11, 3.943, 16.206], [0.528, 5.816, 18.955], [2.164, 3.195, 17.334], [3.444, 4.772, 13.945], [0.537, 4.433, 22.855], [9.288, 7.199, 21.089], [7.614, 0.484, 18.334], [7.54, 6.877, 22.909], [3.988, 5.827, 18.722], [7.538, 3.067, 21.381], [2.287, 7.196, 21.096], [5.912, 8.286, 17.271], [4.036, 8.315, 21.386], [9.302, 4.62, 18.732], [7.538, 9.685, 22.857], [0.536, 9.682, 22.852], [7.512, 3.314, 19.339], [2.287, 1.946, 21.094], [9.876, 0.511, 15.983], [4.056, 8.646, 19.228], [4.035, 6.876, 22.914], [5.702, 4.523, 18.609], [9.288, 1.949, 21.094], [7.118, 1.937, 11.789], [4.025, 3.319, 19.188], [2.297, 4.65, 18.797], [4.037, 3.066, 21.384], [4.159, 7.257, 17.202], [7.595, 5.45, 15.205], [2.295, 9.824, 18.724], [2.287, 5.726, 22.487], [5.787, 4.482, 20.9], [4.036, 1.626, 22.91], [4.038, 9.684, 22.859], [3.991, 2.019, 17.024], [7.536, 1.628, 22.907], [9.285, 9.726, 20.899], [0.27, 0.508, 18.858], [5.872, 9.634, 18.772], [9.288, 4.476, 20.898], [0.537, 1.624, 22.913], [2.354, 8.355, 17.365], [0.582, 7.254, 17.425], [9.582, 5.783, 16.835], [9.287, 5.729, 22.481], [9.083, 2.946, 17.42], [0.538, 8.312, 21.381], [2.289, 4.475, 20.902], [10.104, 1.668, 14.59], [5.473, 4.723, 14.846], [0.882, 4.971, 14.01], [0.522, 8.131, 15.368], [7.547, 2.199, 17.965], [3.836, 7.222, 15.279], [2.239, 0.762, 17.326], [2.21, 5.064, 12.74], [5.802, 10.396, 14.524], [2.322, 8.186, 14.249], [0.483, 2.93, 15.508], [9.483, 4.656, 14.902], [9.541, 9.191, 15.49], [5.716, 5.796, 16.83], [9.353, 8.474, 17.256], [7.965, 8.22, 15.286], [4.607, 0.534, 18.249], [7.048, 9.11, 13.677], [3.947, 1.514, 15.107], [6.45, 3.896, 13.313]]}, "structure_after_r2SCAN": {"cell_angstrom": [10.5, 10.5, 28.0], "elements": "O O O O Si O O Si O Si O Si O O O O O Si Si O O Si Si Si O Si O O O Si O O O Si Si O O O Si O Si O O Si O Si O O Si O O O O O Si O O O O O O Si O Si Si O O O Si O O Si O O Hf O O O O O Hf O Hf Hf O O O Hf Hf O Hf Hf O O Hf Hf O O O O O O O O O Hf O O Hf Hf O O O O O O O Hf O O O Hf Hf Hf O Hf Hf O O O Hf O O O Hf O O O Hf O Hf O Hf O Al In O O Al O O Al O In O In Al O O O O In O O", "tags": "11101010110011101010101001111111010100000111000000000001100111001111000111221212221211212222211111112212122121221211212111211122221221122111212211111111111111111111", "positions_angstrom": [[2.421, 3.945, 11.24], [7.547, 8.185, 9.54], [8.93, 2.621, 13.643], [5.884, 2.443, 5.358], [10.056, 0.592, 9.814], [0.564, 1.267, 5.273], [3.29, 9.756, 13.665], [8.22, 1.629, 8.158], [8.764, 5.978, 9.299], [3.543, 3.522, 10.194], [4.979, 0.571, 7.124], [3.121, 4.092, 7.541], [6.326, 8.834, 11.858], [0.254, 9.782, 9.086], [0.889, 7.394, 9.806], [8.508, 2.124, 5.119], [0.682, 8.713, 12.141], [9.2, 8.319, 5.736], [1.366, 8.616, 8.824], [8.0, 7.351, 5.13], [5.634, 0.779, 9.802], [5.835, 0.018, 8.377], [6.51, 7.709, 10.746], [1.862, 1.843, 8.636], [3.276, 1.653, 5.49], [4.314, 7.98, 8.848], [8.77, 1.631, 9.633], [3.437, 4.694, 9.023], [2.066, 6.705, 12.21], [0.743, 7.27, 11.407], [8.512, 4.156, 11.504], [9.939, 6.331, 11.669], [7.012, 6.582, 7.407], [8.616, 5.679, 10.915], [3.934, 6.487, 6.028], [2.944, 8.769, 9.264], [9.583, 1.3, 7.355], [5.411, 6.386, 5.334], [4.66, 1.943, 6.308], [0.157, 7.94, 5.086], [6.974, 6.236, 5.805], [9.518, -0.04, 11.176], [3.171, 2.064, 9.537], [7.725, 3.111, 12.533], [1.915, 0.639, 7.544], [9.534, 1.0, 5.752], [1.792, 3.168, 7.673], [2.84, 7.321, 5.169], [8.152, 7.243, 8.367], [7.395, 0.229, 7.97], [2.162, 9.77, 5.283], [4.149, 7.168, 7.47], [7.429, 4.682, 5.487], [3.195, 5.057, 6.253], [1.643, 8.293, 5.666], [4.595, 1.082, 12.277], [5.055, 7.248, 10.108], [9.048, 9.944, 5.484], [7.467, 2.858, 7.4], [7.25, 6.412, 11.411], [5.035, 3.204, 10.754], [5.573, 1.699, 11.148], [4.41, 3.12, 7.397], [1.981, 0.748, 5.898], [4.274, 0.515, 13.78], [0.731, 1.678, 9.749], [5.443, 9.013, 8.411], [0.649, 0.73, 13.108], [7.337, 3.072, 5.792], [9.196, 7.953, 7.338], [1.437, 8.235, 7.263], [10.32, 10.032, 12.472], [6.282, 2.51, 16.975], [0.858, 8.217, 18.774], [2.542, 0.166, 22.078], [0.789, 6.564, 22.502], [9.166, 9.706, 13.574], [2.545, 9.413, 20.494], [7.828, 5.425, 18.231], [6.042, 9.42, 20.49], [9.541, 0.167, 22.076], [6.042, 6.893, 20.691], [9.478, 9.447, 18.439], [6.042, 0.17, 22.074], [2.218, 5.413, 16.461], [7.844, 8.289, 18.931], [6.042, 1.643, 20.684], [2.496, 3.796, 15.118], [7.793, 8.007, 20.974], [7.792, 4.124, 22.447], [6.042, 5.419, 22.079], [0.793, 2.752, 20.976], [4.293, 4.124, 22.451], [0.743, 2.966, 18.815], [7.826, 6.654, 16.447], [0.757, 1.633, 17.142], [4.384, 3.834, 16.055], [0.794, 5.527, 18.608], [2.409, 2.866, 17.017], [3.598, 4.61, 13.635], [0.792, 4.122, 22.447], [9.542, 6.888, 20.681], [7.86, 0.2, 17.954], [7.795, 6.567, 22.501], [4.235, 5.548, 18.422], [7.793, 2.756, 20.973], [2.542, 6.885, 20.688], [6.114, 8.093, 16.919], [4.291, 8.005, 20.978], [9.544, 4.335, 18.354], [7.792, 9.374, 22.449], [0.79, 9.372, 22.445], [7.753, 3.011, 18.939], [2.542, 1.635, 20.686], [10.064, 0.246, 15.763], [4.302, 8.32, 18.811], [4.29, 6.565, 22.506], [5.956, 4.244, 18.195], [9.543, 1.638, 20.686], [7.098, 1.834, 11.742], [4.282, 2.994, 18.769], [2.536, 4.382, 18.382], [4.291, 2.756, 20.976], [4.42, 6.998, 16.965], [7.866, 5.49, 14.839], [2.555, 9.536, 18.318], [2.542, 5.416, 22.079], [6.041, 4.171, 20.492], [4.291, 1.315, 22.502], [4.293, 9.374, 22.451], [4.253, 1.83, 16.785], [7.791, 1.317, 22.5], [9.54, 9.416, 20.491], [0.552, 0.195, 18.524], [6.136, 9.418, 18.398], [9.543, 4.165, 20.49], [0.792, 1.314, 22.505], [2.62, 8.08, 16.892], [0.849, 6.924, 17.039], [9.816, 5.511, 16.525], [9.542, 5.418, 22.073], [9.318, 2.672, 17.038], [0.793, 8.002, 20.973], [2.544, 4.164, 20.495], [10.185, 1.445, 14.354], [5.511, 4.929, 14.563], [1.059, 4.723, 13.822], [0.685, 7.893, 15.022], [7.807, 1.91, 17.564], [4.273, 6.935, 14.927], [2.492, 0.46, 16.948], [2.275, 4.99, 12.557], [5.694, 10.613, 14.518], [2.593, 7.95, 14.123], [0.681, 2.627, 15.215], [9.663, 4.484, 14.608], [9.707, 8.977, 15.205], [6.012, 5.626, 16.581], [9.592, 8.133, 16.918], [8.028, 8.23, 15.107], [4.77, 0.264, 17.982], [6.988, 9.284, 13.691], [3.658, 1.708, 14.768], [6.504, 3.748, 13.302]]}, "run_times": ["melt and quench of 2 cells with the learned potential PET-MAD, 64 runs (164 atoms): 1,983 to 5,738 s each on 4 vCPUs (AMD EPYC, Intel Xeon).", "r²SCAN relaxation, 128 runs (164 atoms): 97 to 1,461 s each on 16 vCPUs (AMD EPYC, Intel Xeon).", "HSE06 single point, 4 runs (164 atoms): 412 to 609 s each on 16 vCPUs (AMD EPYC)."]}